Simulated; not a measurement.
{"formula": "RuAl2", "space_group": "I4/mmm", "property": "orbital make-up of the electronic states", "method": {"name": "r²SCAN, with Löwdin's projections of the states", "program": "our DFT code", "known_error": "In our tests on 61 crystals, our DFT code and VASP agreed within 0.05 eV on a centre and 1 point on a share nine times in ten, but another choice of orbitals often changes a share by 10 to 60% of itself, and typically moves a centre by 0.1 eV, or by 0.3 for an early metal's d and 0.7 for a metal's p."}, "notes": ["Our DFT code projects the states on free atoms' orbitals, made orthogonal by Löwdin's method, and our own script averages over energy, so counts and shares are approximate.", "A shell's centre is the mean energy of the middle 80% of its filled states, over all its element's atoms, and its marks are the means around their 10% and 90% points. Its count includes its share of the bonds, so a formally empty shell has one too.", "Energies are from the Fermi level, and states are counted down to −12 eV, or −17 for Al 3p. A shell may have gaps between its marks, so its centre is a mean and needn't be a level. Weight in a distant band can pull a mark far out, and the centre too.", "Densities of states are of both spins, and are converged to about 5%, except beside narrow peaks and in dips. Those at the Fermi level are averaged over about 0.1 eV, so beside a steep edge they take in its tail.", "The rest of the states lies in shells that aren't named, such as most elements' outer s, or in no orbital, as between the atoms. Most metals' empty p shells aren't projected on, so their neighbours' counts and shares take in part of that weight.", "The remaining notes are on the crystal's structure and ground state.", "A real form can lie above another if it is made at high pressure or temperature. DFT can also misrank two forms, as r²SCAN puts rutile above anatase, and hcp Co above bcc."], "caution": "The crystal's structure or ground state is in some doubt; see the notes after the results.", "structure": {"cell": {"a": 3.122, "c": 8.445}, "sites": [["Ru", "2a", 0, 0, 0], ["Al", "4e", 0, 0, 0.3409]], "relaxed_in": "r²SCAN", "starting_structure": "a calculated one from the Materials Project"}, "values": {"filled_shells": {"Ru 4d": {"electrons_per_atom": 7.6, "centre_eV": -3.11, "lower_mark_eV": -5.7, "upper_mark_eV": -1.6}, "Al 3p": {"electrons_per_atom": 2.1, "centre_eV": -4.45, "lower_mark_eV": -8.5, "upper_mark_eV": -1.2}}, "states_at_the_fermi_level_per_eV_per_atom": 0.035, "mean_states_per_eV_per_atom_in_ranges_from_the_fermi_level": {"−1.5 to 0 eV": 0.25, "−0.3 to 0 eV": 0.023, "0 to 0.3 eV": 0.24, "0 to 1.5 eV": 0.32}, "shares_at_the_fermi_level_percent": {"Ru 4d": 66, "Al 3p": 30, "the rest": 4}, "states_at_the_fermi_level_per_eV_per_atom_of_its_element": {"Ru 4d": 0.069, "Al 3p": 0.016}}, "ground_state": {"method": "r²SCAN", "program": "our DFT code", "energy_above_hull_meV_per_atom": 20, "magnetic_order": "none"}, "notes_on_the_results": {"notes": ["Within 1.5 eV of the Fermi level the density of states, per eV and atom and averaged over about 0.1 eV, is highest (0.66) at the lower end of that range. Within 1.5 eV of the Fermi level it is lowest (0.020) at −0.10 eV.", "The remaining notes are on the crystal's structure and ground state.", "The crystal lies 20 meV per atom above another structure of this formula, one from the Materials Project in space group Fddd.", "The ground state's bands, in r²SCAN, touch or overlap only slightly, and that functional can close a real gap."]}, "run_times": {"this_property": ["Our DFT code, r²SCAN single point with density of states (3 atoms, 12×12×12 k-mesh, 22×22×22 k-mesh for the density of states): 14 s on 4 vCPUs (AMD EPYC)."]}}